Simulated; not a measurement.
{"formula": "La2Am", "space_group": "R-3m", "property": "optical response and colour of a metal", "method": {"name": "r²SCAN", "program": "dft", "known_error": "In our tests on 21 metals, its reflectance near 633 nm missed the measured one by 4 percentage points in the median, but by 19 to 28 in copper, TiN and AuAl₂, and in an earlier test by 38 in VN."}, "notes": ["The spectrum is that of independent particles, without local fields or spin–orbit coupling. The free electrons' damping isn't calculated, but taken as 0.1 eV. The transitions between bands are smeared by 0.1 eV, and their lifetimes, which would smooth peaks and dips, are left out.", "A reflectance is a flat surface's at normal incidence, and the colour is that of its mirror reflection in daylight. They and ε are means over polarisations. The film is free-standing and has that mean ε, and the sunlight is AM1.5G. The sphere is far smaller than the wavelength, and a value for a range is a mean over photon energy.", "These are the figures of the magnetic order that is given, and can change much with that order. The plasma energy and colour can be far off if the moments are false. Correlation, which makes the electrons of a narrow f band heavier, is left out, so the real plasma energies are probably lower. r²SCAN misplaces the f levels of La and Am, so the transitions from or to them are unreliable.", "The lowest plasmon is taken as the first energy at which ε₁ rises through zero with an ε₂ under 2, or under 5 if that zero is sharp. The strongest peak of energy loss can lie far higher. Over 8 eV ε₁ often grazes zero, so the plasmon can be many eV wide, and another zero could have counted. Its energy hasn't been tested against measurement.", "The remaining notes are on the crystal's structure and ground state.", "Nearly all the compounds of Am from which the hull is built are copies of like elements' compounds, so a missing competing phase is likelier than usual.", "A partly filled 5f shell has several states in r²SCAN, and a calculation can end in one that is up to 0.1 eV per atom above the lowest, with another gap and another ranking of the magnetic orders. In our tests, r²SCAN's volumes for metals with moments on americium ran from 4 to 15% too large. In our tests against measurement, r²SCAN bound trivalent americium too weakly, by about 0.8 eV for each Am atom, and tetravalent by 0.4. So it can make americium divalent where it really isn't.", "The ground state's moments on americium are the spins alone, without the orbital moments that spin–orbit coupling brings. In trivalent americium, the usual kind, the orbital moment cancels the spin, so americium may really have no moment.", "DFT can miss strong correlation in the 5f bands of americium, so the real states at the Fermi level may be quite different.", "r²SCAN can give a metal moments that are too large, or that the real one lacks, and can choose the wrong order."], "structure": {"cell": {"a": 3.774, "c": 53.931}, "sites": [["La", "6c", 0, 0, 0.1379], ["La", "6c", 0, 0, 0.3052], ["Am", "6c", 0, 0, 0.4165]], "relaxed_in": "r²SCAN", "starting_structure": "a guess, made by putting other elements into another crystal's structure, with its cell estimated from like compounds, by learned potentials and a fit to DFT's volumes"}, "values": {"unscreened_plasma_energy_of_free_electrons_eV": 2.93, "polarisation_of_plasmon_and_onset": "none, as they are those of the mean ε", "lowest_plasmon_eV": 9.84, "interband_onset_eV": null, "reflectance_percent": {"450 nm": 63, "550 nm": 64, "633 nm": 64, "650 nm": 64}, "permittivity_at_633_nm": {"ε1": -8.3, "ε2": 24}, "interband_ε2": {"0.5 eV": 67, "0.75 eV": 50, "1 eV": 41, "1.25 eV": 38, "1.5 eV": 34, "2 eV": 24, "3 eV": 10, "5 eV": 3.2}, "plasmonic_quality_−ε1/ε2_at_633_nm": 0.34, "colour_CIELAB": {"L*": 84, "a*": -1, "b*": 1, "C*": 1}, "sunlight_absorbed_by_an_opaque_piece_percent": 36, "daylight_through_a_10_nm_film_percent": 20, "width_of_hyperbolic_range_eV": 0.0, "absorption_of_a_small_sphere_in_water_um2_per_um3": {"400 to 700 nm": 16, "700 to 1350 nm": 4.1}, "mean_interband_ε2_from_800_to_2500_nm": 44}, "ground_state": {"method": "r²SCAN", "program": "dft", "energy_above_hull_meV_per_atom": 23, "magnetic_order": "ferromagnetic"}, "notes_on_the_results": {"notes": ["The free electrons' plasma energy is 2.93 eV (2.9 across c and 3.0 along c). The mean ε₁ first rises through zero at 0.86 eV, but with an ε₂ of 45 that is too damped to count as a plasmon. The lowest zero that is sharp, or has little loss, is the plasmon at 9.84 eV.", "The mean ε₂ of the transitions between bands is already over 1 at 0.3 eV, the lowest energy that is looked at, so no onset is given. A clear window, in which it stays under 1 just above the plasmon, is looked for only where the plasmon lies under 5 eV.", "At 633 nm, depending on the polarisation, it reflects 65% across c and 62% along c, a contrast of 3 points.", "The absorption of a small sphere of it in water has no strong, clear peak between 0.5 and 5 eV, but rises to 165 μm² per μm³ by 5 eV. The sphere's plasmon needs ε₁ near −3.5 and a small ε₂.", "From 0.50 eV to 1.37 eV, ε₁ is negative for one polarisation and positive for another. But to count as hyperbolic it has to be larger in size than ε₂ in both, and no such range is 0.05 eV wide. Within that stretch it comes nearest at 1.20 eV, where ε is 4.0 + 38i across c and −4.8 + 38i along c.", "The remaining notes are on the crystal's structure and ground state.", "The crystal lies 23 meV per atom above another structure of this formula, one built by analogy with a form of La₂Nd, in space group I4/mmm."]}, "run_times": {"this_property": ["r²SCAN single point with independent-particle optics (6 atoms, 484 k-points, 131 empty bands, k·p interpolation between the k-points, spin-polarised): 41 min on 4 vCPUs (AMD EPYC)."]}}